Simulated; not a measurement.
{"formula": "VN", "space_group": "Fm-3m", "property": "the elastic constants, and the bulk, shear and Young's moduli", "method": {"name": "small strains, starting from the crystal as relaxed in revTPSS", "program": "VASP 6.6.1", "run_in": "revTPSS", "as_run": ["VASP strained the relaxed crystal, in revTPSS."], "in_general": "The cell is strained slightly along each independent direction, its atoms are relaxed, and the elastic constants are read from the stresses, in the ground state's own method and magnetic order. The moduli are Hill's means for a dense polycrystal at 0 K. They say how a perfect crystal gives at first, and nothing of when it yields or breaks. Our DFT code, VASP or ABINIT gives the forces and stresses, and our own scripts fit the constants to them. Outside our DFT code they also relax the atoms, and they correct VASP's stress for its cutoff."}, "notes": ["VASP strained the relaxed crystal, in revTPSS."], "structure": {"cell": {"a": 4.11}, "sites": [["V", "4a", 0, 0, 0], ["N", "4b", 0.5, 0.5, 0.5]], "relaxed_in": "revTPSS", "starting_structure": "a measured one from the Crystallography Open Database"}, "values": {"bulk_modulus_in_GPa": 293, "shear_modulus_in_GPa": 153, "Young's_modulus_in_GPa": 391}, "notes_on_the_results": {"notes": ["Elastic constants in GPa (atoms relaxed under strains of about 2%, averaged over magnetic domains): C₁₁ = 587, C₁₂ = 146, C₄₄ = 119.", "A polycrystal, by Hill's mean: bulk modulus 293 GPa, shear modulus 153 GPa, Young's modulus 391 GPa, Poisson's ratio 0.28."]}, "run_times": {"this_calculation": ["The learned potential PET-OMat, finite-difference Hessian to precondition DFT's relaxation, 6 runs (4 atoms): 1 s each on 4 vCPUs (AMD EPYC), summing to 6 s.", "VASP, revTPSS relaxation in a fixed cell for the elastic constants, 5 runs (4 atoms, 11,250 k-points, spin-polarised, 1 step): 7.9 to 24 min each on 32 vCPUs (AMD EPYC), summing to 64 min.", "VASP, revTPSS relaxation in a fixed cell for the elastic constants (4 atoms, 11,250 k-points, spin-polarised, 1 step): 7.5 min on 16 vCPUs (AMD EPYC).", "Together these used 36 vCPU-hours."]}}